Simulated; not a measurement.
{"formula": "Ce3CCl5", "space_group": "C2/c", "property": "a calculation that gave no result", "of": {"calculation": "the dielectric response"}, "method": {"name": "the dielectric response, for the crystal as relaxed in r²SCAN+U (U = 1 eV on Ce)", "program": "dft"}, "notes": ["Perturbation theory here doesn't take r²SCAN+U with spin. So this calculation moves atoms for the vibrations and the Born charges, and takes the electronic permittivity from HSE06, or failing that from PBEsol. It also repeats the whole in PBEsol, for comparison.", "The remaining notes are on the crystal's structure and ground state.", "In our tests on UO₂, CeO₂ and CeF₃, the gap in r²SCAN+U was about 1 to 3 eV too narrow (against the measured gaps in Chen and Kaltsoyannis, J. Phys. Chem. C 126, 11426, 2022; Lukens et al., Chemical Science, 2023; and Itoh et al., Journal of Luminescence, 2009).", "r²SCAN+U can choose the wrong magnetic order, or give one to a crystal that really has none."], "caution": "The crystal's structure or ground state is in some doubt; see the notes after the results.", "structure": {"cell": {"a": 14.031, "b": 8.739, "c": 15.887, "beta": 97.55}, "sites": [["Ce", "8f", 0.1274, 0.0864, 0.437], ["Ce", "8f", 0.1423, 0.3555, 0.9538], ["Ce", "8f", 0.2178, 0.3727, 0.2026], ["C", "8f", 0.2293, 0.1187, 0.9292], ["Cl", "8f", 0.0182, 0.137, 0.5814], ["Cl", "8f", 0.0246, 0.3737, 0.0987], ["Cl", "8f", 0.1268, 0.0897, 0.2562], ["Cl", "8f", 0.1325, 0.3528, 0.7645], ["Cl", "8f", 0.2391, 0.3601, 0.4051]], "relaxed_in": "r²SCAN+U (U = 1 eV on Ce)", "starting_structure": "a calculated one from the Materials Project"}, "ground_state": {"method": "r²SCAN+U", "program": "dft", "energy_above_hull_meV_per_atom": 0, "magnetic_order": "ferromagnetic", "kind_of_order_is_decided_in_this_method": false}, "notes_on_the_results": {"notes": ["It was stopped before it finished.", "The remaining notes are on the crystal's structure and ground state.", "The magnetic order is undecided, since the runs disagree on how the lowest states rank."]}, "run_times": {"this_calculation": ["r²SCAN+U single point with Berry-phase polarisation, 54 runs (36 atoms, 75 k-points, spin-polarised): 15 to 78 min each on 32 vCPUs (Intel Xeon), summing to 34 h.", "r²SCAN+U single point with Berry-phase polarisation, with its SCF unconverged, 11 runs (36 atoms, 75 k-points, spin-polarised): 22 to 33 min each on 32 vCPUs (Intel Xeon), summing to 5.2 h.", "PBEsol+U single point, with its SCF unconverged (36 atoms, 15 k-points, spin-polarised): 15 min on 16 vCPUs (Intel Xeon).", "r²SCAN+U finite-difference Γ-point phonons with their ground state, with its SCF unconverged (36 atoms, 24 k-points, spin-polarised): 5.9 min on 16 vCPUs (Intel Xeon).", "PBEsol+U single point (36 atoms, 15 k-points, spin-polarised): 33 min on 16 vCPUs (Intel Xeon).", "Together these used 1257 vCPU-hours."]}}